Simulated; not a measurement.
{"formula": "Fe2PdPt", "space_group": "P4/mmm", "property": "band gap", "method": {"name": "HSE06, without phonons or spin–orbit coupling", "program": "dft", "known_error": "In our tests HSE06 closed several narrow gaps, of up to 0.3 eV, and an optical one of 0.75 eV. A zero can also be false where the real crystal has a lower symmetry."}, "notes": ["The remaining notes are on the crystal's structure and ground state.", "r²SCAN puts the magnetic metals Cr, Fe and Co too low in energy beside many of their compounds, so one that has been made can seem unstable, most of all where that element is among its competing phases.", "r²SCAN can give a metal moments that are too large, or that the real one lacks, and can choose the wrong order."], "structure": {"cell": {"a": 3.856, "c": 3.713}, "sites": [["Fe", "2e", 0, 0.5, 0.5], ["Pd", "1a", 0, 0, 0], ["Pt", "1c", 0.5, 0.5, 0]], "relaxed_in": "r²SCAN", "starting_structure": "a calculated one from the Alexandria database"}, "values": {"band_gap_eV": 0.0}, "ground_state": {"method": "r²SCAN", "program": "dft", "energy_above_hull_meV_per_atom": 1, "band_gap_eV": 0.0, "band_gap_with_spin_orbit_eV": 0.0, "magnetic_order": "ferromagnetic"}, "notes_on_the_results": {"notes": ["Neither spin has a gap at the Fermi level in HSE06."]}, "run_times": {"this_property": ["HSE06 single point with band energies (4 atoms, 250 k-points, bands at 9 k-points, spin-polarised): 36 s on 16 vCPUs (AMD EPYC).", "HSE06 single point (4 atoms, 250 k-points, spin-polarised): 16 s on 16 vCPUs (AMD EPYC).", "Together these used 14 vCPU-minutes."]}}